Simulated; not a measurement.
{"formula": "Tl5IF8", "space_group": "I-4", "property": "orbital make-up of the electronic states", "method": {"name": "r²SCAN, with Löwdin's projections of the states", "program": "our DFT code", "known_error": "In our tests on 61 crystals, our DFT code and VASP agreed within 0.05 eV on a centre and 1 point on a share nine times in ten, but another choice of orbitals often changes a share by 10 to 60% of itself, and typically moves a centre by 0.1 eV, or by 0.3 for an early metal's d and 0.7 for a metal's p."}, "notes": ["Our DFT code projects the states on free atoms' orbitals, made orthogonal by Löwdin's method, and our own script averages over energy, so counts and shares are approximate.", "A shell's centre is the mean energy of the middle 80% of its filled states, over all its element's atoms, and its marks are the means around their 10% and 90% points. Its count includes its share of the bonds, so a formally empty shell has one too.", "What a shell has below the lowest energy that is counted, as in the 2s bands of N, O and F, is left out, so its count can be short.", "Energies are from the valence-band top, and states are counted down to −12 eV, or −17 for Tl 6s. A shell may have gaps between its marks, so its centre is a mean and needn't be a level. Weight in a distant band can pull a mark far out, and the centre too.", "The shares of the highest filled and the lowest empty state are means over any states that are degenerate with them. Those within 0.3 eV can differ, since a flatter band nearby can outweigh that state.", "The rest of the states lies in shells that aren't named, such as most elements' outer s, or in no orbital, as between the atoms.", "These states are calculated without spin–orbit coupling, which would split I 5p and Tl 6p.", "The remaining notes are on the crystal's structure and ground state.", "The gap of a halide in r²SCAN is typically 25 to 35% too narrow, by our tests."], "structure": {"cell": {"a": 7.834, "c": 9.746}, "sites": [["Tl", "2a", 0, 0, 0], ["Tl", "8g", 0.0584, 0.2545, 0.618], ["I", "2c", 0, 0.5, 0.25], ["F", "8g", 0.0448, 0.308, 0.8679], ["F", "8g", 0.072, 0.2501, 0.2475]], "relaxed_in": "r²SCAN", "starting_structure": "a calculated one from the Alexandria database"}, "values": {"filled_shells": {"Tl 6s": {"electrons_per_atom": 1.8, "centre_eV": -2.59, "lower_mark_eV": -5.0, "upper_mark_eV": -0.3}, "Tl 6p": {"electrons_per_atom": 0.6, "centre_eV": -2.85, "lower_mark_eV": -5.1, "upper_mark_eV": -0.7}, "I 5p": {"electrons_per_atom": 3.0, "centre_eV": -3.96, "lower_mark_eV": -7.0, "upper_mark_eV": -0.7}, "F 2p": {"electrons_per_atom": 5.5, "centre_eV": -3.44, "lower_mark_eV": -5.6, "upper_mark_eV": -1.7}}, "shares_within_0.3_eV_of_the_valence_band_top_percent": {"Tl 6s": 55, "F 2p": 35, "Tl 6p": 5, "I 5p": 4, "the rest": 1}, "shares_within_0.3_eV_of_the_conduction_band_bottom_percent": {"I 5p": 46, "Tl 6p": 22, "F 2p": 22, "Tl 6s": 2, "the rest": 8}, "shares_of_the_highest_filled_state_percent": {"Tl 6s": 56, "F 2p": 33, "I 5p": 7, "Tl 6p": 4}, "shares_of_the_lowest_empty_state_percent": {"I 5p": 43, "Tl 6p": 27, "F 2p": 19, "Tl 6s": 2, "the rest": 8}}, "ground_state": {"method": "r²SCAN", "program": "our DFT code", "energy_above_hull_meV_per_atom": 79, "magnetic_order": "none"}, "run_times": {"this_property": ["Our DFT code, r²SCAN single point with density of states (14 atoms, 5×5×5 k-mesh, 10×10×10 k-mesh for the density of states): 54 s on 16 vCPUs (Intel Xeon)."]}}